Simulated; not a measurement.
{"series": "Wet etching of SnF₃–OSn(OH)₃, with 3 further water molecules", "what_changes": "the etchant", "about": "These values are gathered from the members' own records, and the series may have further members that aren't given here. A pair of members is compared in the methods that have both. The methods disagree on it if two put it in opposite orders, each by more than any stated margin, and it's otherwise too close to tell if one is within that margin. Signs are counted likewise. A percentage is null where the mean size is within the margin. Agreement between methods doesn't show that they're right.", "quantities": [{"quantity": "the free-energy barrier at 25 °C, in kJ/mol, as the largest rise from the separate reactants, their complex or an intermediate", "methods_and_checks": ["Each cluster is a free molecule, whose name gives the bond that breaks after a dash, or as atoms 1 and 2 of its SMILES, and one step's rate isn't a film's etch rate. The functionals' values are def2-TZVPD single points by PySCF 2.15.1, in SMD water unless another continuum is named, on B3LYP-D4's structures, which a learned potential proposed, and with B3LYP-D4's vibrations. Any CCSD(T) is Psi4 1.11's DLPNO, with MP2's correction to the basis limit and ωB97M-V's solvation. The separate reactants are the cluster alone, and the etchant with its waters, each at 1 mol/L but for water, which is pure. Every method's barrier is along the path whose top is the lowest found by ωB97M-V, though it may start from a minimum beside that path, and every method's highest free energy is on that same path, which needn't be the lowest by the other methods. These calculations missed their check against measurements. ωB97M-V's barriers are 13 kJ/mol (17%) off on average for molecules in water, and order 49 of 53 clearly different pairs rightly, but its differences are about as far off as the measured ones are large. Against films' etch rates it's 27 kJ/mol (30%) off for Si, Ge and their compounds, and 44 (54%) too low for metals' oxides. It orders only 24 of 35 clear pairs of films rightly, and wrongly makes nitride faster than silica in dilute HF, and Ge slower than Si in H₂O₂.", "A metal starts with at most four neighbours here, fewer than it has in many solids, and so may react far more easily than its film. Its levels include its uptake of water, which is taken to be fast, so they aren't like for like with a nonmetal's. It can take up only the case's own few waters, which it shares with any second metal, so it may still have too few.", {"for": ["OH⁻", "H₃O⁺ (hydrolysis)"], "about": "Water's own path also runs in such a bath, so a barrier above water's doesn't mean that this etchant slows the step."}, {"for": ["HF with H₃O⁺", "HCl"], "about": "The etchant's parts start together, and the cost of bringing them together from a dilute bath is left out."}], "members": [{"member": "water", "note": "Hydrolysis.", "ωB97M-V": 64.8, "PBE0-D3(BJ)": 63.1, "r²SCAN-D4": 67.0, "LC-ωPBE-D3(BJ)": 68.3, "ωB97M-V in C-PCM": 70.4}, {"member": "OH⁻", "note": "Hydrolysis.", "ωB97M-V": 69.5, "PBE0-D3(BJ)": 68.1, "r²SCAN-D4": 73.2, "LC-ωPBE-D3(BJ)": 73.2, "ωB97M-V in C-PCM": 76.6}, {"member": "H₃O⁺ (hydrolysis)", "note": "Hydrolysis.", "ωB97M-V": 65.5, "PBE0-D3(BJ)": 59.7, "r²SCAN-D4": 63.6, "LC-ωPBE-D3(BJ)": 65.5, "ωB97M-V in C-PCM": 73.0}, {"member": "HF", "note": "Binding first.", "ωB97M-V": 69.2, "PBE0-D3(BJ)": 65.3, "r²SCAN-D4": 70.6, "LC-ωPBE-D3(BJ)": 70.5, "ωB97M-V in C-PCM": 74.1}, {"member": "F⁻", "note": "Binding first. Its record lists a doubt.", "ωB97M-V": 79.5, "PBE0-D3(BJ)": 75.9, "r²SCAN-D4": 81.7, "LC-ωPBE-D3(BJ)": 81.0, "ωB97M-V in C-PCM": 88.6}, {"member": "HF₂⁻", "note": "Binding first.", "ωB97M-V": 81.6, "PBE0-D3(BJ)": 86.6, "r²SCAN-D4": 80.2, "LC-ωPBE-D3(BJ)": 86.3, "ωB97M-V in C-PCM": 80.1}, {"member": "HF with H₃O⁺", "note": "Binding first. Its zero leaves out the coming together of HF and H₃O⁺ from a dilute bath, whose free energy is +21 kJ/mol by ωB97M-V at 1 mol/L, from three waters round each. Its record lists a doubt.", "ωB97M-V": 60.2, "PBE0-D3(BJ)": 68.7, "r²SCAN-D4": 61.8, "LC-ωPBE-D3(BJ)": 67.9, "ωB97M-V in C-PCM": 49.2}, {"member": "H₃PO₄", "note": "Binding first. Its record lists a doubt.", "ωB97M-V": 72.4, "PBE0-D3(BJ)": 64.0, "r²SCAN-D4": 69.3, "LC-ωPBE-D3(BJ)": 71.3, "ωB97M-V in C-PCM": 78.0}, {"member": "HCl", "note": "Binding first. Its zero leaves out the coming together of Cl⁻ and H₃O⁺ from a dilute bath, whose free energy is +22 kJ/mol by ωB97M-V at 1 mol/L, from three waters round each.", "ωB97M-V": 67.1, "PBE0-D3(BJ)": 63.6, "r²SCAN-D4": 67.9, "LC-ωPBE-D3(BJ)": 68.6, "ωB97M-V in C-PCM": 73.2}, {"member": "H₂O₂, keeping its O–O bond", "note": "Binding first.", "ωB97M-V": 59.4, "PBE0-D3(BJ)": 55.2, "r²SCAN-D4": 59.2, "LC-ωPBE-D3(BJ)": 61.9, "ωB97M-V in C-PCM": 64.2}], "agreement": {"margin": 4.0, "all methods": {"on_each_member's_sign": {"agree": 10, "disagree": 0}, "on_each_pair's_order": {"agree": 21, "disagree": 6, "too_close_to_tell": 18}}, "PBE0-D3(BJ) against ωB97M-V": {"on_each_member's_sign": {"agree": 10, "disagree": 0}, "on_each_pair's_order": {"agree": 24, "disagree": 4, "too_close_to_tell": 17}, "mean_difference": -1.9, "mean_absolute_difference_as_percent_of_the_mean_size": 6.7, "mean_absolute_difference_in_changes_between_members_as_percent_of_their_mean_size": 64.2}, "r²SCAN-D4 against ωB97M-V": {"on_each_member's_sign": {"agree": 10, "disagree": 0}, "on_each_pair's_order": {"agree": 29, "disagree": 0, "too_close_to_tell": 16}, "mean_difference": 0.53, "mean_absolute_difference_as_percent_of_the_mean_size": 2.7, "mean_absolute_difference_in_changes_between_members_as_percent_of_their_mean_size": 29.4}, "LC-ωPBE-D3(BJ) against ωB97M-V": {"on_each_member's_sign": {"agree": 10, "disagree": 0}, "on_each_pair's_order": {"agree": 24, "disagree": 0, "too_close_to_tell": 21}, "mean_difference": 2.53, "mean_absolute_difference_as_percent_of_the_mean_size": 4.0, "mean_absolute_difference_in_changes_between_members_as_percent_of_their_mean_size": 33.9}, "ωB97M-V in C-PCM against ωB97M-V": {"on_each_member's_sign": {"agree": 10, "disagree": 0}, "on_each_pair's_order": {"agree": 30, "disagree": 0, "too_close_to_tell": 15}, "mean_difference": 3.82, "mean_absolute_difference_as_percent_of_the_mean_size": 9.2, "mean_absolute_difference_in_changes_between_members_as_percent_of_their_mean_size": 66.9}}}, {"quantity": "the path's highest free energy above the separate reactants at 25 °C, in kJ/mol", "methods_and_checks": ["Each cluster is a free molecule, whose name gives the bond that breaks after a dash, or as atoms 1 and 2 of its SMILES, and one step's rate isn't a film's etch rate. The functionals' values are def2-TZVPD single points by PySCF 2.15.1, in SMD water unless another continuum is named, on B3LYP-D4's structures, which a learned potential proposed, and with B3LYP-D4's vibrations. Any CCSD(T) is Psi4 1.11's DLPNO, with MP2's correction to the basis limit and ωB97M-V's solvation. The separate reactants are the cluster alone, and the etchant with its waters, each at 1 mol/L but for water, which is pure. Every method's barrier is along the path whose top is the lowest found by ωB97M-V, though it may start from a minimum beside that path, and every method's highest free energy is on that same path, which needn't be the lowest by the other methods. These calculations missed their check against measurements. ωB97M-V's barriers are 13 kJ/mol (17%) off on average for molecules in water, and order 49 of 53 clearly different pairs rightly, but its differences are about as far off as the measured ones are large. Against films' etch rates it's 27 kJ/mol (30%) off for Si, Ge and their compounds, and 44 (54%) too low for metals' oxides. It orders only 24 of 35 clear pairs of films rightly, and wrongly makes nitride faster than silica in dilute HF, and Ge slower than Si in H₂O₂.", "A metal starts with at most four neighbours here, fewer than it has in many solids, and so may react far more easily than its film. Its levels include its uptake of water, which is taken to be fast, so they aren't like for like with a nonmetal's. It can take up only the case's own few waters, which it shares with any second metal, so it may still have too few.", {"for": ["OH⁻", "H₃O⁺ (hydrolysis)"], "about": "Water's own path also runs in such a bath, so a barrier above water's doesn't mean that this etchant slows the step."}, {"for": ["HF with H₃O⁺", "HCl"], "about": "The etchant's parts start together, and the cost of bringing them together from a dilute bath is left out."}], "members": [{"member": "water", "ωB97M-V": -108.5, "PBE0-D3(BJ)": -90.6, "r²SCAN-D4": -118.3, "LC-ωPBE-D3(BJ)": -101.5, "ωB97M-V in C-PCM": -116.3}, {"member": "OH⁻", "ωB97M-V": -179.3, "PBE0-D3(BJ)": -155.5, "r²SCAN-D4": -182.6, "LC-ωPBE-D3(BJ)": -166.8, "ωB97M-V in C-PCM": -202.5}, {"member": "H₃O⁺ (hydrolysis)", "ωB97M-V": -88.6, "PBE0-D3(BJ)": -72.7, "r²SCAN-D4": -98.3, "LC-ωPBE-D3(BJ)": -82.7, "ωB97M-V in C-PCM": -86.9}, {"member": "HF", "ωB97M-V": -104.0, "PBE0-D3(BJ)": -85.5, "r²SCAN-D4": -109.4, "LC-ωPBE-D3(BJ)": -99.7, "ωB97M-V in C-PCM": -114.1}, {"member": "F⁻", "ωB97M-V": -119.8, "PBE0-D3(BJ)": -103.9, "r²SCAN-D4": -133.1, "LC-ωPBE-D3(BJ)": -110.3, "ωB97M-V in C-PCM": -145.3}, {"member": "HF₂⁻", "ωB97M-V": -110.2, "PBE0-D3(BJ)": -95.3, "r²SCAN-D4": -130.0, "LC-ωPBE-D3(BJ)": -101.9, "ωB97M-V in C-PCM": -137.8}, {"member": "HF with H₃O⁺", "ωB97M-V": -118.5, "PBE0-D3(BJ)": -83.1, "r²SCAN-D4": -119.6, "LC-ωPBE-D3(BJ)": -102.8, "ωB97M-V in C-PCM": -125.0}, {"member": "H₃PO₄", "ωB97M-V": -114.1, "PBE0-D3(BJ)": -101.9, "r²SCAN-D4": -126.8, "LC-ωPBE-D3(BJ)": -111.4, "ωB97M-V in C-PCM": -112.6}, {"member": "HCl", "ωB97M-V": -110.3, "PBE0-D3(BJ)": -89.2, "r²SCAN-D4": -111.5, "LC-ωPBE-D3(BJ)": -101.7, "ωB97M-V in C-PCM": -116.5}, {"member": "H₂O₂, keeping its O–O bond", "ωB97M-V": -92.9, "PBE0-D3(BJ)": -80.0, "r²SCAN-D4": -110.5, "LC-ωPBE-D3(BJ)": -87.2, "ωB97M-V in C-PCM": -103.8}], "agreement": {"margin": 4.0, "all methods": {"on_each_member's_sign": {"agree": 10, "disagree": 0}, "on_each_pair's_order": {"agree": 24, "disagree": 5, "too_close_to_tell": 16}}, "PBE0-D3(BJ) against ωB97M-V": {"on_each_member's_sign": {"agree": 10, "disagree": 0}, "on_each_pair's_order": {"agree": 31, "disagree": 4, "too_close_to_tell": 10}, "mean_difference": 18.9, "mean_absolute_difference_as_percent_of_the_mean_size": 16.4, "mean_absolute_difference_in_changes_between_members_as_percent_of_their_mean_size": 29.8}, "r²SCAN-D4 against ωB97M-V": {"on_each_member's_sign": {"agree": 10, "disagree": 0}, "on_each_pair's_order": {"agree": 32, "disagree": 2, "too_close_to_tell": 11}, "mean_difference": -9.39, "mean_absolute_difference_as_percent_of_the_mean_size": 8.2, "mean_absolute_difference_in_changes_between_members_as_percent_of_their_mean_size": 32.5}, "LC-ωPBE-D3(BJ) against ωB97M-V": {"on_each_member's_sign": {"agree": 10, "disagree": 0}, "on_each_pair's_order": {"agree": 30, "disagree": 1, "too_close_to_tell": 14}, "mean_difference": 8.02, "mean_absolute_difference_as_percent_of_the_mean_size": 7.0, "mean_absolute_difference_in_changes_between_members_as_percent_of_their_mean_size": 18.5}, "ωB97M-V in C-PCM against ωB97M-V": {"on_each_member's_sign": {"agree": 10, "disagree": 0}, "on_each_pair's_order": {"agree": 34, "disagree": 1, "too_close_to_tell": 10}, "mean_difference": -11.5, "mean_absolute_difference_as_percent_of_the_mean_size": 10.6, "mean_absolute_difference_in_changes_between_members_as_percent_of_their_mean_size": 50.6}}}, {"quantity": "the free energy of the whole reaction with the neutral reagent, between separate molecules with no explicit water at 25 °C, in kJ/mol", "methods_and_checks": ["Each cluster is a free molecule, whose name gives the bond that breaks after a dash, or as atoms 1 and 2 of its SMILES, and one step's rate isn't a film's etch rate. The functionals' values are def2-TZVPD single points by PySCF 2.15.1, in SMD water unless another continuum is named, on B3LYP-D4's structures, which a learned potential proposed, and with B3LYP-D4's vibrations. Any CCSD(T) is Psi4 1.11's DLPNO, with MP2's correction to the basis limit and ωB97M-V's solvation. The separate reactants are the cluster alone, and the etchant with its waters, each at 1 mol/L but for water, which is pure.", "Against eight measured equilibria, ωB97M-V's net reactions are 28 kJ/mol (109%) too favourable for the four in which HF replaces a borate's OH, and 6 (47%) off on average for the rest.", {"for": ["HF"], "about": "Against the NBS tables (Wagman et al., J. Phys. Chem. Ref. Data 11, Suppl. 2, 1982), ωB97M-V in SMD hydrates a lone HF 14 kJ/mol (43%) too weakly, and a water 4 kJ/mol (16%) too strongly, which by itself makes the side with HF too high."}], "members": [{"member": "water", "ωB97M-V": -9.1, "PBE0-D3(BJ)": -9.3, "r²SCAN-D4": -9.8, "LC-ωPBE-D3(BJ)": -7.4, "CCSD(T)": -6.1, "ωB97M-V in C-PCM": -7.6}, {"member": "HF", "ωB97M-V": -8.6, "PBE0-D3(BJ)": -7.3, "r²SCAN-D4": -11.1, "LC-ωPBE-D3(BJ)": -8.9, "CCSD(T)": -3.3, "ωB97M-V in C-PCM": -2.0}, {"member": "H₃PO₄", "ωB97M-V": 10.0, "PBE0-D3(BJ)": 10.1, "r²SCAN-D4": 10.8, "LC-ωPBE-D3(BJ)": 8.9, "CCSD(T)": 11.6, "ωB97M-V in C-PCM": 13.1}, {"member": "HCl", "ωB97M-V": -48.9, "PBE0-D3(BJ)": -52.7, "r²SCAN-D4": -48.9, "LC-ωPBE-D3(BJ)": -45.0, "CCSD(T)": -45.0, "ωB97M-V in C-PCM": -47.5}, {"member": "H₂O₂, keeping its O–O bond", "ωB97M-V": 25.6, "PBE0-D3(BJ)": 22.9, "r²SCAN-D4": 17.4, "LC-ωPBE-D3(BJ)": 28.9, "CCSD(T)": 29.6, "ωB97M-V in C-PCM": 27.0}], "agreement": {"margin": 4.0, "all methods": {"on_each_member's_sign": {"agree": 4, "disagree": 0, "too_close_to_tell": 1}, "on_each_pair's_order": {"agree": 9, "disagree": 0, "too_close_to_tell": 1}}, "PBE0-D3(BJ) against ωB97M-V": {"on_each_member's_sign": {"agree": 5, "disagree": 0}, "on_each_pair's_order": {"agree": 9, "disagree": 0, "too_close_to_tell": 1}, "mean_difference": -1.06, "mean_absolute_difference_as_percent_of_the_mean_size": 7.9, "mean_absolute_difference_in_changes_between_members_as_percent_of_their_mean_size": 7.7}, "r²SCAN-D4 against ωB97M-V": {"on_each_member's_sign": {"agree": 5, "disagree": 0}, "on_each_pair's_order": {"agree": 9, "disagree": 0, "too_close_to_tell": 1}, "mean_difference": -2.12, "mean_absolute_difference_as_percent_of_the_mean_size": 11.9, "mean_absolute_difference_in_changes_between_members_as_percent_of_their_mean_size": 12.2}, "LC-ωPBE-D3(BJ) against ωB97M-V": {"on_each_member's_sign": {"agree": 5, "disagree": 0}, "on_each_pair's_order": {"agree": 9, "disagree": 0, "too_close_to_tell": 1}, "mean_difference": 1.5, "mean_absolute_difference_as_percent_of_the_mean_size": 10.1, "mean_absolute_difference_in_changes_between_members_as_percent_of_their_mean_size": 8.1}, "CCSD(T) against ωB97M-V": {"on_each_member's_sign": {"agree": 4, "disagree": 0, "too_close_to_tell": 1}, "on_each_pair's_order": {"agree": 9, "disagree": 0, "too_close_to_tell": 1}, "mean_difference": 3.56, "mean_absolute_difference_as_percent_of_the_mean_size": 17.4, "mean_absolute_difference_in_changes_between_members_as_percent_of_their_mean_size": 5.0}, "ωB97M-V in C-PCM against ωB97M-V": {"on_each_member's_sign": {"agree": 4, "disagree": 0, "too_close_to_tell": 1}, "on_each_pair's_order": {"agree": 9, "disagree": 0, "too_close_to_tell": 1}, "mean_difference": 2.8, "mean_absolute_difference_as_percent_of_the_mean_size": 13.7, "mean_absolute_difference_in_changes_between_members_as_percent_of_their_mean_size": 7.2}}}]}